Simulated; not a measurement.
{"formula": "NbPdAuZn", "space_group": "P4mm", "property": "Bader charges", "method": {"name": "r²SCAN, with Bader's analysis of the density", "program": "our DFT code", "known_error": "In our tests on over 100 crystals, our DFT code's and VASP's mean charges of an element differed by 0.01 e in the median, and by about 0.3 e at most, in perchlorates, where our DFT code's match a calculation with all the electrons."}, "notes": ["A Bader charge is not an oxidation state: in a salt it's usually smaller, and in an alloy it also counts how the atoms share the space.", "Our own script averages the atoms' charges, and gives any maximum of the density on a bond between two like atoms of a non-metal or metalloid to those atoms.", "Electrons between the atoms, as in an electride, count as an atom's unless the density has a maximum there.", "The values leave out spin–orbit coupling."], "values": {"mean_charges_e": {"Nb": 1.0, "Pd": -0.71, "Au": -0.74, "Zn": 0.46}, "mean_basin_volumes_Å3": {"Nb": 14.6, "Pd": 17.3, "Au": 19.5, "Zn": 11.5}}, "structure": {"cell": {"a": 2.867, "c": 7.654}, "sites": [["Nb", "1a", 0, 0, 0], ["Pd", "1b", 0.5, 0.5, 0.2598], ["Au", "1b", 0.5, 0.5, 0.7246], ["Zn", "1a", 0, 0, 0.4794]], "relaxed_in": "r²SCAN", "starting_structure": "a calculated one from the Alexandria database"}, "ground_state": {"method": "r²SCAN", "program": "our DFT code", "energy_above_hull_meV_per_atom": 67, "magnetic_order": "none"}, "run_times": {"this_property": ["Our DFT code, r²SCAN single point with Bader charges (4 atoms, 3,072 k-points): 29 s on 4 vCPUs (AMD EPYC)."]}}